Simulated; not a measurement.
{"formula": "TiCl4", "space_group": "P2_1/c", "property": "relaxed structure and ground state", "method": {"name": "r²SCAN0", "program": "dft", "in_general": "The crystal is relaxed with density functional theory in a plane-wave PAW code, using r²SCAN0, a hybrid of r²SCAN with a quarter of exact exchange, with spin. DFT starts from a learned potential's guess (PET-MAD or PET-OMat) where that lies near the starting structure, and from the starting structure too where the guess goes far. A few collinear magnetic orders are tried wherever a moment survives, and the relaxation keeps the starting symmetry unless such an order lowers it. All this is at 0 K, for perfectly ordered crystals, without zero-point energy, spin–orbit coupling, a Hubbard U or long-range dispersion forces. Here r²SCAN relaxes each crystal first and searches its magnetic orders. r²SCAN0 then relaxes it again on a coarser k-mesh, and its energy is corrected to the usual mesh by the change that r²SCAN shows between the two. In HSE06, where we tested it, that leaves an error of about 2 meV per atom in an insulator, and up to 20 in a metal. Where both functionals give a crystal no moments and a gap of over 0.15 eV, and r²SCAN shows that the coarser mesh displaces its structure, that is corrected in the same way."}, "values": {"volume_Å3_per_atom": 32.26, "density_g_per_cm3": 1.95, "band_gap_eV": 5.87, "least_direct_gap_eV": 5.89, "magnetic_order": "none"}, "structure": {"cell": {"a": 9.948, "b": 6.65, "c": 9.975, "beta": 102.09}, "sites": [["Ti", "4e", 0.2492, 0.0768, 0.3659], ["Cl", "4e", 0.0743, 0.075, 0.1957], ["Cl", "4e", 0.1952, 0.5756, 0.0386], ["Cl", "4e", 0.3076, 0.1164, 0.9213], ["Cl", "4e", 0.4189, 0.5775, 0.8061]], "relaxed_in": "r²SCAN0", "starting_structure": "a measured one from the Crystallography Open Database", "before_relaxation": {"space_group": "P2_1/c", "cell": {"a": 9.67, "b": 6.474, "c": 9.682, "beta": 102.17}, "sites": [["Ti", "4e", 0.2491, 0.0767, 0.3667], ["Cl", "4e", 0.0686, 0.0749, 0.1911], ["Cl", "4e", 0.1932, 0.5797, 0.0447], ["Cl", "4e", 0.3102, 0.1077, 0.9235], ["Cl", "4e", 0.4228, 0.5833, 0.8043]]}}, "measured": ["Measured at 150 K: a = 9.670 Å, b = 6.474 Å, c = 9.682 Å and β = 102.17° (Dawson et al., Acta Crystallographica E, 2002; COD 2201249). The relaxed volume is 8.9% larger. In the measured cell, the relaxed fractional coordinates put every atom within 0.08 Å of its measured place."], "notes_on_the_results": {"notes": ["Relaxed TiCl₄: space group P2_1/c, 20 atoms in the primitive cell, 32.26 Å³ per atom, 1.95 g/cm³", "Neighbours: Ti has 4 Cl at 2.16 Å [TiCl₄ tetrahedron]. Cl1 has 1 Ti at 2.16 Å. Cl2 has 1 Ti at 2.16 Å. Cl3 has 1 Ti at 2.16 Å. Cl4 has 1 Ti at 2.16 Å.", "The strongest bonds, judged by their lengths, form separate TiCl₄ groups, and the shortest contact between those is Cl–Cl at 3.86 Å.", "Formation energy: −1.874 eV per atom, from ω-Ti (space group P6/mmm; r²SCAN0 puts this form 25 meV per atom lower than hcp Ti) and Cl₂ molecules.", "Magnetism: no moments.", "r²SCAN had relaxed the crystal to 31.97 Å³ per atom.", "Band gap (r²SCAN0): 5.87 eV, indirect, from the zone-boundary point k = (0.5, 0, 0) to the zone-boundary point k = (0, 0.5, 0.5). The least direct gap is 5.89 eV, at a point near k = (0, 0.42, 0). On this structure r²SCAN's gap is 3.81 eV, and its least direct gap is 3.84 eV. Here k is in the reciprocal axes of the conventional cell."]}, "run_times": {"this_calculation": ["r²SCAN single point, 2 runs (20 atoms): 6 s (9 k-points) and 17 s (18 k-points, spin-polarised) on 4 vCPUs (AMD EPYC).", "r²SCAN single point (20 atoms, 60 k-points): 5 s on 16 vCPUs (AMD EPYC).", "r²SCAN relaxation, 2 runs (20 atoms): 9 s (18 k-points, 7 steps) and 9 s (60 k-points, 2 steps) on 16 vCPUs (Intel Xeon).", "r²SCAN0 relaxation (20 atoms, 9 k-points, 5 steps): 49 s on 16 vCPUs (AMD EPYC).", "r²SCAN single point with band energies, 2 runs (20 atoms, 18 k-points): 7 s (bands at 37 k-points) and 13 s (bands at 55 k-points) on 16 vCPUs (AMD EPYC).", "r²SCAN single point with band energies (20 atoms, 18 k-points, bands at 9 k-points): 8 s on 4 vCPUs (AMD EPYC).", "r²SCAN0 single point with band energies (20 atoms, 12 k-points, bands at 3 k-points): 27 s on 16 vCPUs (AMD EPYC).", "Together these used 34 vCPU-minutes."]}}